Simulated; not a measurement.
{"formula": "Sr2CoSbO6", "space_group": "C2/m", "property": "barrier to an ion's migration", "of": {"ion": "Sr", "charge": 2, "mechanism": "vacancy", "path": "the easiest that leads in all three directions"}, "method": {"name": "r²SCAN+U (U = 2.3 eV on Co) in a supercell, on paths from nudged elastic bands in the learned potential PET-OMat", "program": "The DFT code, with UPET 0.3.1 and ASE 3.30 for the paths", "known_error": ""}, "notes": ["The barrier is the least energy, above the lowest form of one isolated vacancy, at which the hops that were found join into one network in three directions. The energy to make the vacancy, its binding to other defects, and zero-point motion are left out.", "The supercell has 80 atoms and repeats every 11.1 Å, with the crystal's lattice held. The vacancy is made by removing Sr²⁺, against a uniform background charge, so no polaron goes with it.", "The potential's own figures and the size corrections come from structures that the learned potential PET-OMat relaxed and DFT didn't. The potential was trained on PBE, and has no notion of charge.", "Each energy has its own size correction, for the strain between the defect and its periodic copies, which the potential finds in a cell of 320 atoms. By a sum over point charges, the charge's interaction with its copies makes the barrier too high by about 0.9 eV divided by the static permittivity, which wasn't calculated.", "The search follows a limited number of forms and hops, and can miss a lower path.", "Fixed settings of the search for hops, unless a run says otherwise: BFGS relaxes the defect's forms to 0.015 eV/Å or for 150 steps, whichever comes first. Each hop is first relaxed halfway along, in up to 5 of the roomiest ways past the atoms in between. Only hops that may bear on a barrier, and a few more, get a band, by one of those ways. Another way gets one only if its middle lies below that band's top, so a lower way can be missed. A band starts with 5 to 9 images between its ends, and has springs of 1 eV/Å² and the improved tangent. FIRE moves it to 0.3 eV/Å or for 25 steps, and then, with its top image climbing and looser limits for the others, to 0.04 eV/Å or for 80 steps. A band that passes a resting place is split there. A top image that hasn't settled is then moved on its own, by BFGS. A hop is given up if its ends relax to other places, if over 0.12 eV/Å is left on its top image, or if an atom jumps over 2.2 Å between images. In a larger cell BFGS relaxes each form and saddle to 0.01 eV/Å or for 110 steps, with a saddle kept from moving along its unstable mode, or along its band if none is found. It counts as lost there if its fastest atom's distance to one of its 4 nearest neighbours changes by over 0.3 Å. Any band still running 120 minutes into the search is stopped, and so is any relaxation at 180 minutes.", "Fixed settings of the denser bands in PET-OMat: up to 12 hops that still have no saddle, and may decide the easiest path or the barrier that was asked for, get such bands from two starts, and keep the lower. Those have 7 to 35 images between their ends, whatever number the run has set, and springs of 5 eV/Å². FIRE moves them whole for up to 250 steps, and only then do their top images climb, by BFGS. They are given up 220 minutes into the search, and in this potential the search's other two limits on time are 180 minutes longer than usual.", "Fixed settings of DFT's correction of a hop: it takes up to 10 quasi-Newton steps, which start from the potential's force constants and move no atom over 0.2 Å. They end once the next is predicted to change the energy by under 0.02 eV, or 0.06 after the last that is allowed, and that change is added. A saddle whose first forces reach 0.15 eV/Å (rms) is also tested by a step off it, if any step is left.", "The values leave out spin–orbit coupling.", "The remaining notes are on the crystal's structure and ground state.", "In our tests on oxides, the gap in r²SCAN with a U missed measured ones by 0.5 eV on average, and was about as often too wide as too narrow.", "r²SCAN+U can choose the wrong magnetic order, or give one to a crystal that really has none."], "caution": "Some of these results are doubtful; see the notes after them.", "structure": {"cell": {"a": 9.544, "b": 5.648, "c": 5.687, "beta": 126.13}, "sites": [["Sr", "4i", 0.2497, 0, 0.7481], ["Co", "2a", 0, 0, 0], ["Sb", "2d", 0, 0.5, 0.5], ["O", "4i", 0.2435, 0, 0.1934], ["O", "8j", 0.0271, 0.2548, 0.2837]], "relaxed_in": "r²SCAN+U (U = 2.3 eV on Co)", "starting_structure": "a calculated one from the Materials Project"}, "values": {"barrier_in_all_three_directions_eV": 3.74, "hops_calculated_in_DFT": [{"between": "two Sr sites", "length_Å": 3.99, "direction": "along ⟨011⟩", "saddle_above_the_lowest_form_eV": 3.74}, {"between": "two Sr sites", "length_Å": 4.02, "direction": "along ⟨011⟩", "saddle_above_the_lowest_form_eV": 3.84}], "neighbours_of_the_moving_ion": {"at_the_limiting_saddle": "4 O at 2.27 to 2.34 Å and 2 Co at 2.91 Å", "nearest_other_atom_there": "Sb at 2.97 Å", "nearest_O_there_had_they_not_moved": "1.72 to 2.22 Å", "nearest_O_when_it_is_on_its_lattice_site": "11 at 2.57 to 2.95 Å"}, "size_correction_in_the_barrier_eV": -0.15, "by_the_learned_potential_alone": {"barrier_in_all_three_directions_eV": 3.42, "energies_along_the_limiting_hop_without_size_correction_eV": [0.0, 0.14, 0.81, 2.49, 3.57, 2.44, 0.74, 0.12, 0.0], "limiting_hop_bows_by_Å": 0.0}}, "ground_state": {"method": "r²SCAN+U", "program": "dft", "energy_above_hull_meV_per_atom": 5, "magnetic_order": "antiferromagnetic", "kind_of_order_is_decided_in_this_method": false}, "notes_on_the_results": {"notes": ["Those differ slightly, which adds to the error of any difference between the runs, and can by itself fail a check.", "In PET-OMat the perfect supercell is slightly unstable: relaxed from small random shifts, its atoms end up to 0.17 Å from their sites, and its energy falls by 0.7 meV per atom, or 0.05 eV in all. The hops are those of the distorted supercell, with one of each kind standing for the rest.", "The path also needs 2 other kinds of hop, with lower saddles, which this calculation left to the potential.", "The supercell's net moment is 0.0 μB with the vacancy at rest, and 0.0 at the saddle. Each was started from one pattern of spins, and other states of the spins or orbitals, which weren't searched, could shift the barrier.", "On the potential's vacancy and saddle, r²SCAN+U found forces of 0.37 eV/Å (rms). Relaxing them in r²SCAN+U moved atoms by up to 0.12 Å. That took 1 step for the vacancy and 3 steps for the saddle.", "Of 8 candidate hops, the potential has a finished band for 4. The search dropped 4 of the 8 beforehand, for lying over about 5 eV halfway or for sliding to another resting place. With no correction for the cell's size, it has the limiting hop's top at 3.57 eV. The lowest hops that this calculation left to the potential are one of 3.85 Å along [101], with its top at 2.74 eV; one of 3.86 Å along [101], at 2.80 eV.", "The easiest path, which crosses the crystal along [101], takes 2.91 eV, by a calculation that rests partly on structures which only the potential relaxed.", "The potential's own barrier is rough, as any over 3 eV is, since a potential learns few cells that are so squeezed. To the potential this lattice is squeezed, with a mean pressure of 4.8 GPa, which can shift its own values. PET-OMat learned the oxides and fluorides of Co with a Hubbard U. PET-OMat takes no spins as input, and learned mostly from parallel ones.", "In the supercell the potential has 2.80 eV for the saddle that limits its own easiest path, and on the same structures, with no atom moved, a second potential, MACE-MPA-0, has 2.73 eV."]}, "run_times": {"this_property": ["The learned potential PET-OMat, relaxations and nudged elastic bands for a vacancy's hops, then single points of the smaller cell in MACE-MPA-0 (79 atoms, at least 4 paths, minima and saddles relaxed again with 319 atoms): 4.8 min on 16 vCPUs (AMD EPYC).", "The learned potential PET-OMat, finite-difference Hessian to precondition DFT's steps, 3 runs (79 atoms): 42 to 45 s each on 4 vCPUs (AMD EPYC), summing to 2.2 min.", "r²SCAN+U single point, 4 runs (79 atoms, 1 k-point, spin-polarised, charged cell): 74 s to 2.2 min each on 4 vCPUs (Intel Xeon), summing to 6.4 min.", "r²SCAN+U single point, with its SCF unconverged, 7 runs (79 atoms, 1 k-point, spin-polarised, charged cell): 12 to 17 min each on 4 vCPUs (Intel Xeon), summing to 1.7 h.", "r²SCAN+U single point, 7 runs (79 atoms, 1 k-point, spin-polarised, charged cell): 3.7 to 6.0 min each on 16 vCPUs (Intel Xeon), summing to 37 min.", "Together these used 18 vCPU-hours."]}}